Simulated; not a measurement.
{"formula": "CaAgAl", "space_group": "Imma", "property": "orbital make-up of the electronic states", "method": {"name": "r²SCAN, with Löwdin's projections of the states", "program": "our DFT code", "known_error": "In our tests on 61 crystals, our DFT code and VASP agreed within 0.05 eV on a centre and 1 point on a share nine times in ten, but another choice of orbitals often changes a share by 10 to 60% of itself, and typically moves a centre by 0.1 eV, or by 0.3 for an early metal's d and 0.7 for a metal's p."}, "notes": ["Our DFT code projects the states on free atoms' orbitals, made orthogonal by Löwdin's method, and our own script averages over energy, so counts and shares are approximate.", "A shell's centre is the mean energy of the middle 80% of its filled states, over all its element's atoms, and its marks are the means around their 10% and 90% points. Its count includes its share of the bonds, so a formally empty shell has one too.", "Energies are from the Fermi level, and states are counted down to −12 eV, or −17 for Al 3p. A shell may have gaps between its marks, so its centre is a mean and needn't be a level. Weight in a distant band can pull a mark far out, and the centre too.", "Densities of states are of both spins, and are converged to about 5%, except beside narrow peaks and in dips. Those at the Fermi level are averaged over about 0.1 eV, so beside a steep edge they take in its tail.", "The rest of the states lies in shells that aren't named, such as most elements' outer s, or in no orbital, as between the atoms. Most metals' empty p shells aren't projected on, so their neighbours' counts and shares take in part of that weight.", "The empty d shell of Ca is projected on for the shares, and not for the counts.", "The d shell of Ca is wide enough to take in part of the neighbours' states, so its weight at the Fermi level can be too high."], "values": {"filled_shells": {"Ag 4d": {"electrons_per_atom": 9.8, "centre_eV": -5.34, "lower_mark_eV": -6.1, "upper_mark_eV": -4.5}, "Al 3p": {"electrons_per_atom": 2.9, "centre_eV": -2.48, "lower_mark_eV": -6.0, "upper_mark_eV": -0.5}}, "states_at_the_fermi_level_per_eV_per_atom": 0.42, "mean_states_per_eV_per_atom_in_ranges_from_the_fermi_level": {"−1.5 to 0 eV": 0.43, "−0.3 to 0 eV": 0.4, "0 to 0.3 eV": 0.45, "0 to 1.5 eV": 0.5}, "shares_at_the_fermi_level_percent": {"Ca 3d": 37, "Al 3p": 33, "Ag 4d": 4, "the rest": 25}, "states_at_the_fermi_level_per_eV_per_atom_of_its_element": {"Ca 3d": 0.48, "Ag 4d": 0.05, "Al 3p": 0.43}}, "structure": {"cell": {"a": 5.588, "b": 5.776, "c": 7.861}, "sites": [["Ca", "4e", 0, 0.25, 0.6242], ["Ag", "4a", 0, 0, 0], ["Al", "4c", 0.25, 0.25, 0.25]], "relaxed_in": "r²SCAN", "starting_structure": "a calculated one from the Alexandria database"}, "ground_state": {"method": "r²SCAN", "program": "our DFT code", "energy_above_hull_meV_per_atom": 0, "magnetic_order": "none"}, "notes_on_the_results": {"notes": ["Within 1.5 eV of the Fermi level the density of states, per eV and atom and averaged over about 0.1 eV, is highest (0.63) at the upper end of that range. Within 1.5 eV of the Fermi level it is lowest (0.35) at −0.30 eV."]}, "run_times": {"this_property": ["Our DFT code, r²SCAN single point with density of states, 2 runs (6 atoms, 8×8×8 k-mesh, 15×15×15 k-mesh for the density of states): 19 s each on 16 vCPUs (AMD EPYC).", "Of these, the runs added for the analysis of the shells (methods run: r²SCAN) used 5.1 vCPU-minutes.", "Of these, the runs added for the analysis of the Fermi level (methods run: r²SCAN) used 5.1 vCPU-minutes.", "A calculation may also rest on runs that weren't added for it."]}}